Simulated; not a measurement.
{"formula": "HfTi3C4", "space_group": "Pm-3m", "property": "Bader charges", "method": {"name": "r²SCAN, with Bader's analysis of the density", "program": "our DFT code", "known_error": "In our tests on over 100 crystals, our DFT code's and VASP's mean charges of an element differed by 0.01 e in the median, and by about 0.3 e at most, in perchlorates, where our DFT code's match a calculation with all the electrons."}, "notes": ["Sites are numbered by element in the order of the structure's list, and are given only where an element's atoms differ by 0.05 e or more.", "A Bader charge is not an oxidation state: in a salt it's usually smaller, and in an alloy it also counts how the atoms share the space.", "Our own script averages the atoms' charges, and gives any maximum of the density on a bond between two like atoms of a non-metal or metalloid to those atoms.", "Electrons between the atoms, as in an electride, count as an atom's unless the density has a maximum there.", "The values leave out spin–orbit coupling."], "values": {"mean_charges_e": {"Hf": 2.04, "Ti": 1.79, "C": -1.85}, "charges_of_unlike_sites_e": {"C1": -1.8, "C2": -1.87}, "mean_basin_volumes_Å3": {"Hf": 10.3, "Ti": 8.1, "C": 12.9}}, "structure": {"cell": {"a": 4.419}, "sites": [["Hf", "1a", 0, 0, 0], ["Ti", "3c", 0, 0.5, 0.5], ["C", "1b", 0.5, 0.5, 0.5], ["C", "3d", 0.5, 0, 0]], "relaxed_in": "r²SCAN", "starting_structure": "a calculated one from the Alexandria database"}, "ground_state": {"method": "r²SCAN", "program": "our DFT code", "energy_above_hull_meV_per_atom": 54, "magnetic_order": "none"}, "run_times": {"this_property": ["Our DFT code, r²SCAN single point with Bader charges (8 atoms, 11×11×11 k-mesh): 10 s on 4 vCPUs (AMD EPYC)."]}}